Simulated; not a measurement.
{"formula": "YRh2Sn", "space_group": "P4/mmm", "property": "relaxed structure and formation energy", "method": {"name": "r²SCAN", "program": "dft", "known_error": "On alloys and other crystals with few anions or none in our tests, it missed measured formation enthalpies by 0.05 eV per atom and volumes by 1.5% on average. Its competing phases and elements may have used any of our builds. Put on one zero, their energies agreed within 0.13 meV per atom in nine of ten, but about one magnetic run in fifty ended in another state."}, "notes": ["A learned potential took the relaxation's first steps, and DFT finished it. No distortion of lower symmetry was looked for, except any that an order of spins or orbitals brings, so the crystal may be unstable against one.", "The values with spin–orbit coupling rest on a further run, with no atom moved. All the others leave it out.", "In our tests the cohesive energies of 22 transition metals missed by 0.4 eV per atom on average, and a compound carries its elements' errors in proportion.", "The states at the Fermi level are averaged over about 0.1 eV.", "The formation energy is relative to hcp Y (ferromagnetic in r²SCAN, unlike the real metal; the moments lower that metal by about 40 meV per Y atom), fcc Rh and grey Sn.", "r²SCAN puts grey tin, the reference for Sn, about 0.1 eV per atom too far below white tin, the metal (against the real difference in Mehl et al., arXiv:2010.07168). So a metal's formation energy can be about 0.1 eV too high for each Sn atom, as our fit to measured intermetallics also finds, with a wide scatter. That changes its energy above the hull only where elemental Sn is a competing phase."], "structure": {"cell": {"a": 4.475, "c": 3.614}, "sites": [["Y", "1a", 0, 0, 0], ["Rh", "2e", 0, 0.5, 0.5], ["Sn", "1c", 0.5, 0.5, 0]], "relaxed_in": "r²SCAN", "before_relaxation": {"source": "a calculated one from the Open Quantum Materials Database", "space_group": "P4/mmm", "cell": {"a": 4.507, "c": 3.643}, "sites": [["Y", "1a", 0, 0, 0], ["Rh", "2e", 0, 0.5, 0.5], ["Sn", "1c", 0.5, 0.5, 0]]}}, "values": {"formation_energy_eV_per_atom": -0.778, "energy_above_hull_meV_per_atom": 42, "cohesive_energy_eV_per_atom": 5.34, "band_gap_eV": 0.0, "states_at_fermi_level_per_eV_per_atom": 0.56, "unenhanced_sommerfeld_coefficient_mJ_per_K2_per_mol_of_atoms": 1.32, "density_g_per_cm3": 9.49, "volume_Å3_per_atom": 18.09, "magnetic_order": "none", "formation_energy_with_spin_orbit_eV_per_atom": -0.774, "band_gap_with_spin_orbit_eV": 0.0, "states_at_fermi_level_with_spin_orbit_per_eV_per_atom": 0.55, "dimensions_of_bonding": 3, "is_polar": false, "nearest_neighbours_Å": {"Rh–Sn": 2.88, "Y–Rh": 2.88}, "neighbours": {"Y": "8 Rh at 2.88 Å, 4 Sn at 3.16 Å and 2 Y at 3.61 Å", "Rh": "4 Y at 2.88 Å, 4 Sn at 2.88 Å and 4 Rh at 3.16 Å", "Sn": "8 Rh at 2.88 Å and 4 Y at 3.16 Å"}, "shortest_distances_of_other_pairs_Å": {"Sn–Sn": 3.61}, "lowest_mixture_of_other_formulas": [{"formula": "Y4Rh7Sn6", "space_group": "Im-3m", "share_of_atoms": 0.607, "formation_energy_eV_per_atom": -0.865, "structure_is_by_analogy": true}, {"formula": "YRh2", "space_group": "Fd-3m", "share_of_atoms": 0.268, "formation_energy_eV_per_atom": -0.774, "structure_is_from": "the Materials Project"}, {"formula": "YRh4Sn2", "space_group": "Pnma", "share_of_atoms": 0.125, "formation_energy_eV_per_atom": -0.653, "structure_is_by_analogy": true}], "energy_above_that_mixture_meV_per_atom": 36}, "notes_on_the_results": {"notes": ["The hull is built from a list of measured and predicted phases of these elements, in the same method. Most of those were relaxed by a learned potential and then loosely by DFT, which in a few left the potential's cell as it was. Where a further search of such a phase's structure and magnetic order ended lower and lowers the hull, that result counts.", "The crystal lies 42 meV per atom above another structure of this formula, one from OQMD in space group I4/mmm. That structure has a formation energy of −0.821 eV per atom and 18.0 Å³ per atom, and is listed with 4 atoms in its primitive cell.", "No lower state came from starting with parallel spins."]}, "run_times": {"relaxation_and_ground_state": ["The learned potential PET-MAD, first guess at the structure, which DFT may not use (4 atoms): 13 s on 4 vCPUs (AMD EPYC).", "r²SCAN single point, 4 runs (4 atoms): from 4 s (432 k-points, light settings) to 11 s (175 k-points, spin-polarised) on 4 vCPUs, summing to 29 s.", "r²SCAN relaxation (4 atoms, 504 k-points, 5 steps): 6 s on 4 vCPUs (AMD EPYC).", "r²SCAN relaxation (4 atoms, 2,904 k-points, 5 steps): 17 s on 16 vCPUs (AMD EPYC).", "r²SCAN single point with band energies (4 atoms, 588 k-points, bands at 283 k-points): 6 s on 4 vCPUs (AMD EPYC).", "r²SCAN single point with density of states (4 atoms, 2,000 k-points): 15 s on 4 vCPUs (Intel Xeon).", "r²SCAN+SOC single point with density of states (4 atoms, 2,000 k-points): 14 s on 16 vCPUs (Intel Xeon).", "Together these used 13 vCPU-minutes."]}}